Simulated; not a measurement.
{"fragment": "SiH3", "formula": "SiH3", "covered_by": "Pt*, 28 in the cell, or 17.7 a nm²", "face": "PtSi(011)", "about": "Part of a network of reactions for the thermal atomic layer deposition of PtSi on itself. The slab was cut from the crystal at rev-vdW-DF2's lattice (a = 5.657, b = 3.626, c = 5.967 Å), and is 8.2 Å thick, with its lowest 50% of atoms held and Si outermost. In rev-vdW-DF2 it had the lowest surface energy of 37 endings of 9 low-index faces that aren't polar, each in its smallest cell, at chemical potentials midway between those of the film's equilibria with its two neighbouring solids. In rev-vdW-DF2's tests of this slab with Cl, CO and an adatom, a finer k-mesh than the energies' moved an energy of adsorption by up to 0.02 eV (1.4%), and more held layers by 0.11 eV (9.7%), where the percentages are of those energies' mean size.", "method": "Plane-wave PAW DFT in our DFT code. rev-vdW-DF2 made the structures and vibrations, from starts that learned potentials proposed, and r²SCAN+rVV10, optB88-vdW and RPBE are single points on those structures. optB88-vdW is close kin to rev-vdW-DF2, so their agreement shows little. RPBE has no dispersion, so it binds large fragments too weakly, to the slab and to each other. A star marks what is adsorbed. Energies are electronic, with no zero-point energy unless they say so. PET-MAD ran with D3 dispersion. The slab is Pt48Si48, with its lowest 48 atoms held, in a cell of 1.58 nm² by 27.5 Å, with a dipole correction. Its k-mesh is 2×2 shifted for structures and 2×2 shifted for energies, which are extrapolated from a Gaussian smearing of 0.2 eV. Each energy had a search for lower electronic states. rev-vdW-DF2's also tested for a magnet, and the other methods have spin only where it found one. In a bond or a structure the slab's atoms are marked (s) and the layer's (l), and z is from the slab's highest atom under the layer alone. Atoms count as bonded within 1.22 times the sum of their covalent radii plus 0.1 Å, and hollows of different stacking aren't told apart. Wavenumbers are with the slab held still, so by the reduced mass the stretch of a bond to one of its atoms is too low, by up to about half where that atom is much the lighter. The layer is held still too, so the stretch of a heavy atom's bond to one of its light atoms can be several times too low. The layer serves as the surface. Its atoms stay near their places in the lowest arrangement found in which all touch the slab, and none of the slab's moves by over about 1.8 Å. Each energy is taken against that layer alone. Whatever the equation names is added to the whole layer. Whether such a layer would form, or last at a process's temperature, isn't tested here.", "the_layer_alone_in_rev-vdW-DF2": {"copies_by_their_bonds": {"Pt to 1 Si": 14, "Pt to 1 Pt and 2 Si": 4, "Pt to 2 Pt and 1 Si": 4, "Pt to 1 Pt and 1 Si": 4, "Pt to 3 Pt and 2 Si": 2}, "contacts_of_bonding_length_between_copies": {"Pt–Pt": 84}, "it_rebuilds_the_face": "It moves atoms of the slab by up to about 1.1 Å."}, "known_errors": ["Against 9 binding energies of H, O and small molecules on Ru, Rh and Ir, derived from measurements, the mean absolute error was 0.33 eV (29% of the mean size) in rev-vdW-DF2, 0.49 (43%) in r²SCAN+rVV10, 0.33 (29%) in optB88-vdW and 0.29 (25%) in RPBE. In rev-vdW-DF2, all of them were too strong. RPBE's error is mostly that of NH₃ and two alkanes, which it binds too weakly or not at all. In rev-vdW-DF2, 7 differences between them of over 0.2 eV (0.61 on average) were 25% off, and 100% had the right sign. So rev-vdW-DF2 missed our pass mark (0.2 eV and 25%, with differences under 50% off and 85% right in sign). Trends between faces are barely tested. No measured case had a halogen, a precursor or a large ligand, or was on Mo or a compound.", "That check is of clean faces. Among spectators only two values were checked, water's binding among O on Ru and CO's barrier to burning among O on Rh (with 0.44 of a layer, against the measured 0.5), and the mean absolute error was 0.18 eV (20% of the mean size) in rev-vdW-DF2, 0.33 (37%) in r²SCAN+rVV10, 0.18 (21%) in optB88-vdW and 0.27 (30%) in RPBE. These are too few for a pass.", "A lower arrangement may exist. A fragment that is no step's reactant has seldom had such a start.", "Of 161 random states and tops on covered faces, a search twice as long from another seed found one lower by over 0.1 eV for 29 (18%), by 1.12 eV at most, and only a higher one for 25. It found one for 1 of the 2 that had none.", "In 14 random cases with no spin in the narrower cells, VASP's r²SCAN+rVV10 gave the saddles' heights over their two ends within 0.008 eV of this program's on average (1.0% of their mean size), and 0.04 eV at worst."], "search": "The learned potential PET-MAD relaxed 32 starts, and then 16 changes to the lowest. Another learned potential relaxed the lowest again, with more starts. DFT relaxed 3 of the proposed structures.", "reaction": "SiH4(g) → SiH3* + 0.5 H2(g)", "its_energy_eV": {"covered": {"rev-vdW-DF2": -1.73, "r²SCAN+rVV10": -1.92, "optB88-vdW": -1.66, "RPBE": -1.17, "range": "0.75 eV, 46% of their mean size (0.26 eV without RPBE)", "signs": "agree"}, "clean": {"rev-vdW-DF2": -0.9, "r²SCAN+rVV10": -1.05, "optB88-vdW": -0.91, "RPBE": -0.59}}, "rise_from_the_clean_face_eV": {"rev-vdW-DF2": -0.83, "r²SCAN+rVV10": -0.87, "optB88-vdW": -0.76, "RPBE": -0.58, "range": "0.29 eV, 38% of their mean size (0.11 eV without RPBE)", "signs": "agree"}, "in_rev-vdW-DF2": {"bonded": "Si to 2 Pt; H to 1 Pt (×2)", "bonded_on_the_clean_face": "Si to 1 Si", "bonds_to_the_slab_Å": {"Si1–Pt(l)": [2.29, 2.37], "H2–Pt(l)": [1.94], "H3–Pt(l)": [1.64]}, "own_bonds_Å": {"Si1–H2": 1.57, "Si1–H4": 1.5}, "bader_charge_e": 0.89, "bader_charges_e": {"Si1": 2.18, "H2": -0.55, "H3": -0.14, "H4": -0.6}, "work_function_eV": {"the_layer_alone": 5.58, "with_it": 5.41}, "wavenumbers_cm-1": "106 215 322 362 427 501 534 647 974 1609 1840 2110", "structure_Å": "Si1 0.00 0.00 3.25; H2 -1.01 1.16 2.91; H3 1.51 1.22 3.22; H4 -0.21 -0.20 4.72; Pt(l) 2.18 0.01 2.34; Pt(l) 0.11 -1.88 1.96; Pt(l) -2.04 1.30 1.27"}, "doubts": ["Some of these results are doubtful; see the notes after them."], "notes_on_the_results": {"doubts": ["SiH3* is 0.52 eV higher in rev-vdW-DF2 in the lowest pose found with no bond past the usual limit."]}, "run_times": ["a search for a fragment's layers with the learned potential PET-MAD (128 atoms): 9,086 s on 16 vCPUs (AMD EPYC).", "anneals by molecular dynamics, and relaxations with a learned potential, and not DFT (124 atoms): 121 s on one shared H100.", "relaxations with a learned potential, and not DFT, 2 runs (124 to 128 atoms): 1 to 15 s each on one shared H100.", "rev-vdW-DF2 relaxation of a slab in our DFT code, 8 runs (124 to 128 atoms): 150 to 655 s each on 16 vCPUs (AMD EPYC, Intel Xeon).", "rev-vdW-DF2 single point on a slab in our DFT code, with a search for lower electronic states, 4 runs (124 to 128 atoms): 82 to 1,051 s each on 16 vCPUs (AMD EPYC, Intel Xeon).", "a search for a fragment's poses with the learned potential PET-MAD (128 atoms): 334 s on 16 vCPUs (AMD EPYC).", "r²SCAN+rVV10 single point on a slab in our DFT code, with a search for lower electronic states, 2 runs (124 to 128 atoms): 481 to 641 s each on 16 vCPUs (Intel Xeon).", "optB88-vdW single point on a slab in our DFT code, with a search for lower electronic states, 2 runs (124 to 128 atoms): 83 to 150 s each on 16 vCPUs (Intel Xeon).", "RPBE single point on a slab in our DFT code, with a search for lower electronic states, 2 runs (124 to 128 atoms): 66 to 85 s each on 16 vCPUs (Intel Xeon).", "rev-vdW-DF2 force constants of an adsorbate by finite differences in our DFT code (128 atoms): 671 s on 16 vCPUs (AMD EPYC)."]}